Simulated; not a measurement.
{"formula": "Rb2HgAuI6", "space_group": "C2/m", "property": "Bader charges", "method": {"name": "r²SCAN+rVV10, with Bader's analysis of the density", "program": "our DFT code", "known_error": "In our tests on over 100 crystals, our DFT code's and VASP's mean charges of an element differed by 0.01 e in the median, and by about 0.3 e at most, in perchlorates, where our DFT code's match a calculation with all the electrons."}, "notes": ["Sites are numbered by element in the order of the structure's list, and are given only where an element's atoms differ by 0.05 e or more.", "A Bader charge is not an oxidation state: in a salt it's usually smaller, and in an alloy it also counts how the atoms share the space.", "Our own script averages the atoms' charges, and gives any maximum of the density on a bond between two like atoms of a non-metal or metalloid to those atoms.", "The values leave out spin–orbit coupling.", "The remaining notes are on the crystal's structure and ground state.", "r²SCAN+rVV10 can choose the wrong magnetic order, or give one to a crystal that really has none."], "caution": "The crystal's structure or ground state is in some doubt; see the notes after the results.", "structure": {"cell": {"a": 13.155, "b": 7.94, "c": 9.018, "beta": 119.3}, "sites": [["Rb", "4i", 0.2191, 0, 0.7147], ["Hg", "2a", 0, 0, 0], ["Au", "2d", 0, 0.5, 0.5], ["I", "4i", 0.2319, 0, 0.134], ["I", "8j", 0.048, 0.2563, 0.3255]], "relaxed_in": "r²SCAN+rVV10", "starting_structure": "a calculated one from the Alexandria database"}, "values": {"mean_charges_e": {"Rb": 0.85, "Hg": 0.41, "Au": 0.14, "I": -0.37}, "charges_of_unlike_sites_e": {"I1": -0.31, "I2": -0.41}, "mean_basin_volumes_Å3": {"Rb": 30.3, "Hg": 26.4, "Au": 23.9, "I": 48.2}}, "ground_state": {"method": "r²SCAN+rVV10", "program": "our DFT code", "energy_above_hull_meV_per_atom": 41, "magnetic_order": "antiferromagnetic"}, "notes_on_the_results": {"notes": ["The basins leave out 3% of the cell, where the density is under 0.001 electrons per bohr³.", "The remaining notes are on the crystal's structure and ground state.", "The ground state's band edges weren't searched for again with spin–orbit coupling, so its gap with that may be too wide.", "In r²SCAN+rVV10, a gap as narrow as this crystal's is often half the real one, or less."]}, "run_times": {"this_property": ["Our DFT code, r²SCAN+rVV10 single point with Bader charges (20 atoms, 128 k-points, spin-polarised): 9.6 min on 16 vCPUs (Intel Xeon)."]}}